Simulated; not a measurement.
{"formula": "SrCrTeO6", "space_group": "P312", "property": "refractive index and optical absorption", "method": {"name": "r²SCAN by independent particles, moved to HSE06's gap, without excitons, local fields, phonons or spin–orbit coupling", "program": "dft", "known_error": "We have no test on magnets, and in our tests on 54 other crystals with direct gaps over 1.2 eV, it missed the refractive index measured below the gap by 3% on average."}, "notes": ["The onsets share the error of HSE06's gap. In our tests on 44 magnetic insulators of 3d metals, HSE06 missed the measured gap, mostly an edge of absorption, by 0.7 eV on average, and was usually too wide.", "The remaining notes are on the crystal's structure and ground state.", "r²SCAN can choose the wrong magnetic order, or give one to a crystal that really has none."], "caution": "Some of these results are doubtful; see the notes after them.", "structure": {"cell": {"a": 5.118, "c": 5.395}, "sites": [["Sr", "1a", 0, 0, 0], ["Cr", "1d", "1/3", "2/3", 0.5], ["Te", "1f", "2/3", "1/3", 0.5], ["O", "6l", 0.002, 0.3846, 0.7002]], "relaxed_in": "r²SCAN", "starting_structure": "a calculated one, made by putting other elements into a structure from the Materials Project or the Crystallography Open Database and relaxing it with the learned potential PET-OMat"}, "values": {"refractive_index_at_long_wavelengths": 1.93, "electronic_permittivity": 3.71, "refractive_index_at_589_nm": 1.98, "refractive_index_at_589_nm_by_polarisation": {"across c": 2.02, "along c": 1.89}, "birefringence_at_long_wavelengths": 0.122, "birefringence_at_589_nm": 0.144, "abbe_number": 20, "onset_of_direct_absorption_at_1_per_μm_eV": 2.93, "onset_above_band_gap_eV": 0.01, "onset_of_direct_absorption_at_10_per_μm_eV": 4.33, "direct_absorption_at_589_nm_per_μm": 0, "efficiency_of_an_ideal_solar_cell_0.5_μm_thick_by_direct_absorption_percent": 3.7}, "ground_state": {"method": "r²SCAN", "program": "dft", "energy_above_hull_meV_per_atom": 13, "magnetic_order": "antiferromagnetic"}, "notes_on_the_results": {"notes": ["Every transition is moved up by 1.96 eV, which makes the least direct gap 2.93 eV, as in HSE06. That is also its band gap, to within 0.02 eV.", "The transition across r²SCAN's least direct gap is forbidden or nearly so: its Kane energy 2|p|²/m is under 0.01 eV. No transition at that point up to 3.0 eV higher has a mean Kane energy of 1 eV.", "The polarisations' onsets lie close together: their spread, from where one reaches 1 per μm to where all do, is 0.02 eV.", "Up to 10 eV, the mean ε₂, smoothed by 0.1 eV, has peaks of 1.5 at 4.5 eV, 3.6 at 6.6 eV, 4.0 at 7.2 eV and 4.2 at 8.1 eV.", "Sunlight (AM1.5G) offers 2.3 mA/cm² above the band gap of 2.92 eV, of which a film 500 nm thick on a mirror, with no reflection at its front, absorbs 1.5. With only the radiative loss of a perfect absorber with that gap, a film's efficiency would be 3.7%. That is as uncertain as the absorption near the edge.", "The shift exceeds the gap that it corrects, so the strength of the absorption near the edge is uncertain. Where that absorption is strong, the index is uncertain too, even at long wavelengths. In a magnet one shift for all transitions is crude, and those within an ion's own shell, which colour many such crystals, are missing. Its magnetic order, with its orbitals, has less symmetry than the given structure, and so adds to any difference between polarisations. Domains, or warmth, would average that part out. If p, d or f levels of Te form a band edge, spin–orbit coupling mixes them, which can brighten a weak or forbidden transition, though not one that parity forbids.", "The order of its spins splits polarisations that the given structure makes alike, so the spread of the onsets is unsure, and the birefringence may owe something to that order.", "The remaining notes are on the crystal's structure and ground state.", "In its magnetic order, a distortion strains the crystal by up to 1.2% and shifts atoms by up to 0.08 Å, which is averaged out in the structure that is given.", "Without a U, the gap in r²SCAN of a compound with moments on an open d shell can be several times too narrow."]}, "run_times": {"this_property": ["HSE06 single point with band energies (36 atoms, 16 k-points, bands at 4 k-points, spin-polarised): 2.7 min on 16 vCPUs (AMD EPYC).", "r²SCAN single point with independent-particle optics, 2 runs (36 atoms, 98 k-points, spin-polarised): 3.1 min (1 k-point for the optics, 86 empty bands) and 41 min (146 empty bands, k·p interpolation between the k-points) on 16 vCPUs (AMD EPYC).", "Together these used 13 vCPU-hours."]}}